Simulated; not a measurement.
{"formula": "CF4", "space_group": "C2/c", "property": "relaxed structure and formation energy", "method": {"name": "r²SCAN+rVV10", "program": "dft", "known_error": "On crystals of molecules or chains in our tests, it missed measured formation enthalpies by 0.07 eV per atom and volumes by 3% on average; but in 131 F-rich crystals, r²SCAN+rVV10, mostly without a U, made every volume smaller than the measured one, by 6% on average. Its competing phases and elements may have used any of our builds. Put on one zero, their energies agreed within 0.13 meV per atom in nine of ten, but about one magnetic run in fifty ended in another state."}, "notes": ["A learned potential took the relaxation's first steps, and DFT finished it. No distortion of lower symmetry was looked for, except any that an order of spins or orbitals brings, so the crystal may be unstable against one.", "The hull is built from a list of measured and predicted phases of these elements, in the same method. Most of those were relaxed by a learned potential and then loosely by DFT, which in a few left the potential's cell as it was.", "The cohesive energy is relative to free atoms, and not to free molecules.", "A label such as F1 counts that element's sites, in the structure's order.", "The formation energy is relative to graphite and F₂ molecules.", "Our list of phases has no other structure of this formula, so none was compared.", "In a crystal of molecules, the gap in r²SCAN+rVV10 was typically 35 to 45% narrower than by G₀W₀ in our tests."], "structure": {"cell": {"a": 8.211, "b": 4.12, "c": 8.208, "beta": 121.02}, "sites": [["C", "4e", 0, 0.06, 0.25], ["F", "8f", 0.0376, 0.2458, 0.3971], ["F", "8f", 0.149, 0.1254, 0.7948]], "relaxed_in": "r²SCAN+rVV10", "before_relaxation": {"source": "a calculated one from the Materials Project", "space_group": "C2/c", "cell": {"a": 8.258, "b": 4.183, "c": 8.218, "beta": 120.07}, "sites": [["C", "4e", 0, 0.0699, 0.25], ["F", "8f", 0.035, 0.2542, 0.3965], ["F", "8f", 0.1483, 0.1138, 0.7943]]}}, "values": {"formation_energy_eV_per_atom": -2.036, "energy_above_hull_meV_per_atom": 0, "cohesive_energy_eV_per_atom": 4.29, "band_gap_eV": 10.5, "gap_is_direct": false, "least_direct_gap_eV": 10.57, "density_g_per_cm3": 2.46, "volume_Å3_per_atom": 11.9, "magnetic_order": "none", "dimensions_of_bonding": 0, "is_polar": false, "nearest_neighbours_Å": {"C–F": 1.32}, "neighbours": {"C": "4 F at 1.32 Å", "F1": "1 C at 1.32 Å", "F2": "1 C at 1.32 Å"}, "lowest_mixture_of_other_formulas": [{"formula": "C3F6", "space_group": "P-1", "share_of_atoms": 0.6, "formation_energy_eV_per_atom": -1.423, "structure_is_from": "the Materials Project"}, {"formula": "F2", "space_group": "Cmce", "share_of_atoms": 0.4, "formation_energy_eV_per_atom": -0.092, "structure_is_from": "the Materials Project"}], "energy_above_that_mixture_meV_per_atom": -1145}, "measured": ["Measured at an unlisted temperature: a = 8.435 Å, b = 4.320 Å, c = 8.403 Å and β = 119.54° (Sataty et al., Journal of Chemical Physics 62, 1094, 1975; COD 1540885). The relaxed volume is 10.7% smaller. In the measured cell, the relaxed fractional coordinates put the farthest atom 0.62 Å from its measured place.", "Measured: volume 13.32 Å³/atom (diffraction)."], "notes_on_the_results": {"notes": ["The strongest bonds, judged by their lengths, form separate CF₄ groups, and the shortest contact between those is F–F at 2.90 Å.", "No moments survive from a start with parallel spins.", "The band gap is indirect, from a point near k = (0.46, 0.53, −0.13) to Γ. The least direct gap lies at Γ. Here k is in the reciprocal axes of the conventional cell."]}, "run_times": {"relaxation_and_ground_state": ["The learned potential PET-MAD, first guess at the structure, which DFT may not use (10 atoms): 10 s on 4 vCPUs (Intel Xeon).", "r²SCAN+rVV10 single point (10 atoms, 81 k-points, spin-polarised): 11 s on 4 vCPUs (Intel Xeon).", "r²SCAN+rVV10 relaxation, 2 runs (10 atoms): 6 s (81 k-points, 11 steps) and 11 s (324 k-points, 2 steps) on 16 vCPUs.", "r²SCAN+rVV10 single point with band energies (10 atoms, 81 k-points, bands at 155 k-points): 8 s on 16 vCPUs (Intel Xeon).", "r²SCAN+rVV10 single point with band energies (10 atoms, 81 k-points, bands at 20 k-points): 14 s on 4 vCPUs (Intel Xeon).", "Together these used 9.0 vCPU-minutes."]}}